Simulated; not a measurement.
{"formula": "BaZn12", "space_group": "I4/mmm", "property": "relaxed structure and formation energy", "method": {"name": "r²SCAN", "program": "dft", "known_error": "On alloys and other crystals with few anions or none in our tests, it missed measured formation enthalpies by 0.05 eV per atom and volumes by 1.5% on average. Its competing phases and elements may have used any of our builds. Put on one zero, their energies agreed within 0.13 meV per atom in nine of ten, but about one magnetic run in fifty ended in another state."}, "notes": ["The hull is built from a list of measured and predicted phases of these elements, in the same method. Most of those were relaxed by a learned potential and then loosely by DFT, which in a few left the potential's cell as it was.", "The states at the Fermi level are averaged over about 0.1 eV.", "A label such as Zn1 counts that element's sites, in the structure's order.", "The formation energy is relative to bcc Ba and hcp Zn.", "Our list of phases has no other structure of this formula, so none was compared."], "structure": {"cell": {"a": 9.175, "c": 5.132}, "sites": [["Ba", "2a", 0, 0, 0], ["Zn", "8f", 0.25, 0.25, 0.25], ["Zn", "8i", 0.359, 0, 0], ["Zn", "8j", 0.2573, 0.5, 0]], "relaxed_in": "r²SCAN", "before_relaxation": {"source": "a guess, made by putting other elements into a structure that a learned potential had relaxed, and scaling its cell", "space_group": "I4/mmm", "cell": {"a": 9.03, "c": 5.451}, "sites": [["Ba", "2a", 0, 0, 0], ["Zn", "8f", 0.25, 0.25, 0.25], ["Zn", "8i", 0.353, 0, 0], ["Zn", "8j", 0.2796, 0.5, 0]]}}, "values": {"formation_energy_eV_per_atom": -0.11, "energy_above_hull_meV_per_atom": 109, "cohesive_energy_eV_per_atom": 1.62, "band_gap_eV": 0.0, "states_at_fermi_level_per_eV_per_atom": 0.27, "unenhanced_sommerfeld_coefficient_mJ_per_K2_per_mol_of_atoms": 0.63, "density_g_per_cm3": 7.09, "volume_Å3_per_atom": 16.62, "magnetic_order": "none", "dimensions_of_bonding": 3, "is_polar": false, "nearest_neighbours_Å": {"Zn–Zn": 2.57, "Ba–Zn": 3.29}, "neighbours": {"Ba": "20 Zn (4 at 3.29, 8 at 3.40 and 8 at 3.49 Å)", "Zn1": "10 Zn (2 at 2.57, 4 at 2.63 and 4 at 2.81 Å) and 2 Ba at 3.49 Å [icosahedron]", "Zn2": "13 Zn (9 at 2.59 to 2.81 and 4 at 3.15 Å) and 1 Ba at 3.29 Å", "Zn3": "10 Zn (8 at 2.63 to 2.78 and 2 at 3.15 Å) and 2 Ba at 3.40 Å [distorted icosahedron]"}, "lowest_mixture_of_other_formulas": [{"formula": "BaZn13", "space_group": "Fm-3c", "share_of_atoms": 0.942, "formation_energy_eV_per_atom": -0.216, "structure_is_from": "the Materials Project"}, {"formula": "BaZn5", "space_group": "Cmcm", "share_of_atoms": 0.058, "formation_energy_eV_per_atom": -0.26, "structure_is_from": "the Materials Project"}], "energy_above_that_mixture_meV_per_atom": 109}, "notes_on_the_results": {"notes": ["DFT reaches this structure both by itself and after a learned potential has taken the relaxation's first steps. No distortion of lower symmetry was looked for, except any that an order of spins or orbitals brings, so the crystal may be unstable against one.", "No lower state came from starting with parallel spins."]}, "run_times": {"relaxation_and_ground_state": ["The learned potential PET-MAD, first guess at the structure, which DFT may not use (13 atoms): 13 s on 4 vCPUs (Intel Xeon).", "r²SCAN single point, 6 runs (13 atoms): from 13 s (160 k-points, light settings) to 28 s (500 k-points) on 4 vCPUs (Intel Xeon), summing to 1.9 min.", "r²SCAN relaxation, 2 runs (13 atoms): 14 s (160 k-points, 5 steps) and 16 s (500 k-points, 4 steps) on 16 vCPUs (Intel Xeon).", "r²SCAN relaxation, 2 runs (13 atoms, 81 k-points): 12 s (2 steps) and 19 s (6 steps) on 4 vCPUs (Intel Xeon).", "r²SCAN single point with band energies (13 atoms, 256 k-points, bands at 129 k-points): 15 s on 16 vCPUs (Intel Xeon).", "Together these used 23 vCPU-minutes."]}}